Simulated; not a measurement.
{"formula": "ZrRu", "space_group": "Pm-3m", "property": "relaxed structure and ground state", "method": {"name": "r²SCAN+D4", "program": "dft", "in_general": "The crystal is relaxed with density functional theory in a plane-wave PAW code, using r²SCAN+D4, with spin. That is r²SCAN, a meta-GGA functional, with the D4 correction for dispersion forces. DFT starts from a learned potential's guess (PET-MAD or PET-OMat) where that lies near the starting structure, and from the starting structure too where the guess goes far. A few collinear magnetic orders are tried wherever a moment survives, and the relaxation keeps the starting symmetry unless such an order lowers it. All this is at 0 K, for perfectly ordered crystals, without zero-point energy, spin–orbit coupling or a Hubbard U. D4 adds an attraction between pairs of atoms, whose strength goes by their elements, their numbers of neighbours and their estimated charges, and a term for triples. For many elements the pairs' strength can change abruptly with the number of neighbours, which put steps of up to 40 meV per atom in the energies of their measured crystals as we scaled the cells. Such steps turned up with Be, Na, Mg, K, Ca, Cr, Mn, Fe, Co, Ni, Rb, Sr, Tc, Ru, Pd, In, Sn, Cs, Ba, Eu, Re, Os, Tl and Pb, though seldom with some of them. Smaller ones, of up to about 7 meV per atom, also turned up with some of the other elements, most often Mo and W."}, "notes": ["The dispersion term of r²SCAN+D4 can change abruptly with an atom's number of neighbours. As we scaled measured crystals' cells, this put steps of up to 19 meV per atom in the energies of some with Ru. We didn't check this crystal or its elements' references for such a step. One could make its cell and energy wrong."], "values": {"volume_Å3_per_atom": 17.22, "density_g_per_cm3": 9.27, "formation_energy_eV_per_atom": -0.711, "band_gap_eV": 0.0, "magnetic_order": "none"}, "structure": {"cell": {"a": 3.254}, "sites": [["Zr", "1a", 0, 0, 0], ["Ru", "1b", 0.5, 0.5, 0.5]], "relaxed_in": "r²SCAN+D4", "starting_structure": "a measured one from the Crystallography Open Database", "before_relaxation": {"space_group": "Pm-3m", "cell": {"a": 3.25}, "sites": [["Zr", "1a", 0, 0, 0], ["Ru", "1b", 0.5, 0.5, 0.5]]}}, "measured": ["Measured at an unlisted temperature: a = 3.250 Å (Zeitschrift für Metallkunde 54, 455, 1963; COD 1539013). The relaxed volume is 0.4% larger."], "notes_on_the_results": {"notes": ["Relaxed ZrRu: space group Pm-3m, 2 atoms in the primitive cell, 17.22 Å³ per atom, 9.27 g/cm³", "Neighbours: Zr has 8 Ru at 2.82 Å and 6 Zr at 3.25 Å. Ru has 8 Zr at 2.82 Å and 6 Ru at 3.25 Å.", "Formation energy: −0.711 eV per atom, from ω-Zr (space group P6/mmm; r²SCAN+D4 puts this form 13 meV per atom lower than hcp Zr) and hcp Ru (space group P6_3/mmc).", "Magnetism: no moments. No lower state came from starting with parallel spins. The first, coarse run had moments, which died in the relaxation.", "Band gap (r²SCAN+D4): none, so it is a metal. Its electrons could fill whole bands, but these overlap the next by at least 1.78 eV. The density of states at the Fermi level, averaged over about 0.1 eV, is 0.23 per eV per atom."]}, "run_times": {"this_calculation": ["r²SCAN+D4 single point, 4 runs (2 atoms): from 1 s (1,458 k-points, light settings) to 6 s (1,458 k-points, spin-polarised, light settings) on 4 vCPUs, summing to 12 s.", "r²SCAN+D4 relaxation, 3 runs (2 atoms): from 14 s (6,912 k-points, 4 steps) to 29 s (2,916 k-points, spin-polarised, 5 steps) on 4 vCPUs, summing to 61 s.", "r²SCAN+D4 single point with band energies (2 atoms, 1,372 k-points, bands at 204 k-points): 2 s on 4 vCPUs (AMD EPYC).", "Together these used 5.0 vCPU-minutes."]}}